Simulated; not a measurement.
{"formula": "BiInS2", "space_group": "P2_1/m", "property": "orbital make-up of the electronic states", "method": {"name": "r²SCAN+rVV10, with Löwdin's projections of the states", "program": "our DFT code", "known_error": "In our tests on 61 crystals, our DFT code and VASP agreed within 0.05 eV on a centre and 1 point on a share nine times in ten, but another choice of orbitals often changes a share by 10 to 60% of itself, and typically moves a centre by 0.1 eV, or by 0.3 for an early metal's d and 0.7 for a metal's p."}, "notes": ["Our DFT code projects the states on free atoms' orbitals, made orthogonal by Löwdin's method, and our own script averages over energy, so counts and shares are approximate.", "A shell's centre is the mean energy of the middle 80% of its filled states, over all its element's atoms, and its marks are the means around their 10% and 90% points. Its count includes its share of the bonds, so a formally empty shell has one too.", "Energies are from the Fermi level, and states are counted down to −17 eV. A shell may have gaps between its marks, so its centre is a mean and needn't be a level. Weight in a distant band can pull a mark far out, and the centre too.", "Densities of states are of both spins, and are converged to about 5%, except beside narrow peaks and in dips. Those at the Fermi level are averaged over about 0.1 eV, so beside a steep edge they take in its tail.", "The rest of the states lies in shells that aren't named, such as most elements' outer s, or in no orbital, as between the atoms.", "These states are calculated without spin–orbit coupling, which would split Bi 6p and In 5p."], "caution": "The crystal's structure or ground state is in some doubt; see the notes after the results.", "values": {"filled_shells": {"Bi 6s": {"electrons_per_atom": 1.9, "centre_eV": -10.85, "lower_mark_eV": -13.3, "upper_mark_eV": -6.0}, "Bi 6p": {"electrons_per_atom": 2.7, "centre_eV": -2.99, "lower_mark_eV": null, "upper_mark_eV": -1.0}, "In 5s": {"electrons_per_atom": 0.9, "centre_eV": -6.98, "lower_mark_eV": -13.8, "upper_mark_eV": -4.3}, "In 5p": {"electrons_per_atom": 1.6, "centre_eV": null, "lower_mark_eV": null, "upper_mark_eV": -2.7}, "S 3p": {"electrons_per_atom": 4.7, "centre_eV": -3.33, "lower_mark_eV": -6.0, "upper_mark_eV": -1.6}}, "states_at_the_fermi_level_per_eV_per_atom": 0.01, "mean_states_per_eV_per_atom_in_ranges_from_the_fermi_level": {"−1.5 to 0 eV": 0.2, "−0.3 to 0 eV": 0.06, "0 to 0.3 eV": 0.005, "0 to 1.5 eV": 0.19}, "shares_at_the_fermi_level_percent": {"Bi 6p": 82, "S 3p": 14, "In 5p": 1, "In 5s": 1, "the rest": 2}, "states_at_the_fermi_level_per_eV_per_atom_of_its_element": {"Bi 6s": 0.0, "Bi 6p": 0.033, "In 5s": 0.0, "In 5p": 0.0, "S 3p": 0.003}}, "structure": {"cell": {"a": 6.354, "b": 4.013, "c": 8.981, "beta": 112.83}, "sites": [["Bi", "2e", 0.19, 0.25, 0.019], ["In", "2e", 0.7525, 0.25, 0.482], ["S", "2e", 0.1729, 0.25, 0.6822], ["S", "2e", 0.3162, 0.25, 0.3408]], "relaxed_in": "r²SCAN+rVV10", "starting_structure": "a calculated one from the Alexandria database"}, "ground_state": {"method": "r²SCAN+rVV10", "program": "our DFT code", "energy_above_hull_meV_per_atom": 23, "magnetic_order": "none"}, "notes_on_the_results": {"notes": ["Part of In 5p lies far down, among the s bands, which pull its lower mark down to −14.0 eV, and can pull its centre too, which comes out at −7.16 eV, so neither is given as a value.", "Part of Bi 6p lies far down, among the s bands, which pull its lower mark down to −8.2 eV, so that isn't given as a value.", "Within 1.5 eV of the Fermi level the density of states, per eV and atom and averaged over about 0.1 eV, is highest (0.75) at the lower end of that range. Within 1.5 eV of the Fermi level it is lowest (0.004) at +0.10 eV.", "The remaining notes are on the crystal's structure and ground state.", "The ground state's bands, in r²SCAN+rVV10, touch or overlap only slightly, and that functional can close a real gap."]}, "run_times": {"this_property": ["Our DFT code, r²SCAN+rVV10 single point with density of states (8 atoms, 140 k-points, 1,408-point k-mesh for the density of states): 21 s on 16 vCPUs (AMD EPYC)."]}}